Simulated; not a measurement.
{"formula": "ZnTe0.756S0.244", "space_group": "F-43m", "property": "random alloy", "of": {"alloy": "ZnTe1-xSx", "x": 0.244}, "method": {"name": "r²SCAN+rVV10 on a special quasirandom cell of 90 atoms, at 0 K and without the entropy of mixing; the gap is HSE06's without spin–orbit coupling, self-consistent on one k-point, plus what a dense mesh adds in the end members, and with degenerate band edges averaged", "program": "The DFT code, and icet 4.0 for the arrangement", "known_error": "In our tests on 14 alloys of tetrahedral semiconductors, the gap (with spin–orbit coupling, where that was calculated) was on average 0.2 eV narrower than the measured one (mostly at low temperature); and outside the nitrides the bowing was on average 0.1 eV off, and usually too small."}, "notes": ["The distances are means over each shared site's 4 nearest atoms.", "The formation energy is relative to hcp Zn, orthorhombic S₈ and trigonal Te.", "Our list of phases has no other structure of this formula, so none was compared."], "structure": {"cell": {"a": 5.904}, "sites": [["Zn", "4a", 0, 0, 0], [{"Te": 0.756, "S": 0.244}, "4c", 0.25, 0.25, 0.25]], "relaxed_in": "r²SCAN+rVV10", "starting_structure": "one between the relaxed ZnTe and ZnS, both begun in the structure of ZnTe, which is a measured one from the Crystallography Open Database"}, "values": {"band_gap_eV": 2.16, "band_gap_with_spin_orbit_eV": 1.94, "gap_type": "direct", "valence_top_at": "Γ", "conduction_bottom_at": "Γ", "bowing_at_this_x_eV": 2.35, "bowing_with_spin_orbit_eV": 2.41, "end_members_gaps_in_this_structure_eV": {"ZnTe": 2.32, "ZnS": 3.43}, "mixing_energy_meV_per_atom": 35.6, "interaction_parameter_eV_per_shared_site": 0.385, "formation_energy_eV_per_atom": -0.606, "density_g_per_cm3": 5.48, "volume_Å3_per_atom": 25.72, "volume_above_vegards_law_percent": -0.2, "mean_nearest_neighbour_distances_Å": {"Zn–Te": 2.62, "Zn–S": 2.38}}, "ground_state": {"method": "r²SCAN+rVV10", "program": "dft", "energy_above_hull_meV_per_atom": 36}, "notes_on_the_results": {"notes": ["The gap with spin–orbit coupling is HSE06's, less the 0.22 eV that the coupling takes from r²SCAN+rVV10's gap in this cell.", "The structure is the supercell's average, in ZnTe's symmetry, and the atoms lie up to 0.35 Å from its sites. A learned potential took the relaxation's first steps, and DFT finished it."]}, "run_times": {"this_property": ["r²SCAN+rVV10 single point, 7 runs (2 atoms): from 2 s (5×5×5 k-mesh) to 12 s (360 k-points) on 4 vCPUs, summing to 42 s.", "r²SCAN+rVV10 relaxation, 2 runs (2 atoms, 6×6×6 k-mesh, 4 steps): 6 to 7 s each on 4 vCPUs (Intel Xeon).", "r²SCAN+rVV10 relaxation (90 atoms, 2×2×2 k-mesh, 4 steps): 17 min on 16 vCPUs (Intel Xeon).", "r²SCAN+rVV10 single point with band energies, 6 runs (2 atoms): from 2 s (6×6×6 k-mesh, bands at 2 k-points) to 7 s (6×6×6 k-mesh, bands at 45 k-points) on 4 vCPUs, summing to 25 s.", "r²SCAN+rVV10 single point with band energies (90 atoms, 1 k-point, bands at 5 k-points): 6.5 min on 16 vCPUs (Intel Xeon).", "r²SCAN+rVV10+SOC single point with band energies, 4 runs (2 atoms): from 5 s (5×5×5 k-mesh, bands at 8 k-points) to 10 s (5×5×5 k-mesh, with a search for the band edges) on 4 vCPUs, summing to 30 s.", "r²SCAN+rVV10+SOC single point with band energies (90 atoms, 1 k-point, bands at 1 k-point): 27 min on 32 vCPUs (Intel Xeon).", "The learned potential PET-MAD, first guess at the structure, which DFT may not use (2 atoms): 8 s on 4 vCPUs (AMD EPYC).", "The learned potential PET-MAD, relaxations of the shaken end members, with the choice of their supercell (90 atoms): 42 s on 4 vCPUs (Intel Xeon).", "HSE06 single point with band energies, 4 runs (2 atoms, bands at 5 k-points): from 6 s (6×6×6 k-mesh) to 12 s (45 k-points) on 16 vCPUs, summing to 37 s.", "icet and the learned potential PET-MAD, search for a special quasirandom structure, and its relaxation to start DFT from (90 atoms): 38 s on 4 vCPUs (Intel Xeon).", "HSE06 single point with unfolded bands (90 atoms, 1 k-point, bands at 2 k-points): 11 min on 32 vCPUs (AMD EPYC).", "Together these used 27 vCPU-hours.", "Of these, the runs added for a random alloy's supercell used 27 vCPU-hours.", "Its runs, timed or not, include those on its pure end members."]}}